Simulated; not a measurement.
{"formula": "BaCuCrTe3", "space_group": "P2_1/m", "property": "lattice thermal conductivity", "of": {"temperature_K": 300}, "method": {"name": "the phonons' Boltzmann equation with three-phonon, four-phonon and isotope scattering but none by spins, and wave-like tunnelling between branches, on forces from r²SCAN+rVV10", "program": "The DFT code, phono3py 4.13 and FourPhonon 1.3, with our own scripts for the force constants", "known_error": "In our test of r²SCAN near 300 K on 44 crystals that are bonded in three dimensions, it lay typically 13% above single crystals' measured values and 50% above polycrystals', and one in ten was off by a factor of 2. None of those was a metal or a magnet, or held hydrogen."}, "notes": ["The crystal is taken as perfectly ordered, and any mixing of its elements on one kind of site, as in a solid solution, would usually lower the conductivity, and greatly if their masses differ widely.", "The conductivity is a mean over directions, for the perfect lattice as it is at 0 K, whether or not that survives to this temperature.", "The force constants were fitted to the forces in 58 randomly displaced supercells, without the long-range forces of Born charges, for which the crystal's gap in r²SCAN+rVV10 is too narrow.", "The forces are those of the antiferromagnetic state that was calculated, at 0 K. Heat that the spins carry is left out, and so is their scattering of phonons. That scattering would lower the lattice's part, above all where the spins are disordered. In our test at 300 K, MnF₂, MnO and MnTe, and NiO and Fe₂O₃ with a U, came out at 0.7 to 1.4 times their measured conductivities, but Cr₂O₃ at 3.4 times.", "The strongest bonds set the cubic forces' share, which says little of a loosely held atom.", "The carriers' medians are weighted by the heat that each mode carries, and that of the free path needn't be the product of the other two. These medians follow whichever modes still carry the heat, so more scattering can raise them.", "The carriers' speed along a direction is only its part that way, and the figures that name no direction are of the mean.", "Branches are counted from the lowest at each wavevector.", "The phonons' mesh has 735 wavevectors, and a listed mode's share of the heat is that of all its equivalent wavevectors together. The modes nearest Γ also stand for the longer waves that the mesh misses, so their shares, and those of the lowest frequencies, depend on the mesh.", "Tunnelling between branches is in the conductivity, and is left out of the shares of the heat and of the medians.", "An element's sites are numbered in the order in which the structure lists them.", "The heat capacity and the diffusivity too are the vibrations' alone.", "Wavevectors q are in the reciprocal axes of the conventional cell.", "The values leave out spin–orbit coupling.", "The remaining notes are on the crystal's structure and ground state.", "The ground state's band edges weren't searched for again with spin–orbit coupling, so its gap with that may be too wide. The ground state's two gaps alone don't show whether spin–orbit coupling has inverted the bands.", "r²SCAN+rVV10 can choose the wrong magnetic order, or give one to a crystal that really has none."], "caution": "The crystal's structure or ground state is in some doubt; see the notes after the results.", "values": {"conductivity_W_per_m_K": 1.8, "conductivity_by_axis_W_per_m_K": {"a": 1.2, "b": 2.8, "c": 1.4}, "principal_conductivities_W_per_m_K": [1.1, 1.5, 2.8], "isotopically_pure_conductivity_W_per_m_K": 1.8, "conductivity_in_100_nm_grains_W_per_m_K": 1.3, "conductivity_by_axis_within_one_100_nm_grain_W_per_m_K": {"a": 0.84, "b": 2.1, "c": 0.87}, "frequency_below_which_heat_is_carried_in_100_nm_grains_cm-1": {"50%": 42, "90%": 93}, "percent_of_heat_by_the_lowest_three_branches_in_100_nm_grains": 55, "lattice_thermal_diffusivity_mm2_per_s": 1.3, "isochoric_heat_capacity_MJ_per_m3_K": 1.43, "heat_carriers": {"median_free_path_nm": 27, "median_speed_km_per_s": 1.7, "median_lifetime_ps": 14, "percent_of_heat_capacity_that_carries_half_the_heat": 1.0}, "heat_carriers_along_the_best_direction": {"median_speed_km_per_s": 1.3, "median_lifetime_ps": 9.7, "percent_of_heat_capacity_that_carries_half_the_heat": 1.3}, "heat_carriers_along_the_worst_direction": {"median_speed_km_per_s": 1.2, "median_lifetime_ps": 17, "percent_of_heat_capacity_that_carries_half_the_heat": 0.39}, "frequency_below_which_heat_is_carried_cm-1": {"50%": 33, "90%": 86}, "percent_of_heat_by_frequency_cm-1": {"0 to 20": 25, "20 to 40": 35, "40 to 60": 19, "60 to 80": 9, "80 to 100": 7, "100 to 120": 3, "over 120": 2}, "percent_of_heat_by_branch": {"1": 22, "2": 22, "3": 22, "4": 8, "5": 4, "6": 4, "7 to 36": 19}, "modes_that_carry_the_most_heat": [{"branch": 3, "at": "q = (0, 1/15, 0)", "equivalent_wavevectors": 2, "frequency_cm-1": 20, "speed_km_per_s": 3.8, "lifetime_ps": 63, "percent_of_heat": 3.4}, {"branch": 3, "at": "q = (0, 1/15, 1/7)", "equivalent_wavevectors": 4, "frequency_cm-1": 26, "speed_km_per_s": 3.5, "lifetime_ps": 34, "percent_of_heat": 2.6}, {"branch": 2, "at": "q = (0, 0, 1/7)", "equivalent_wavevectors": 2, "frequency_cm-1": 11, "speed_km_per_s": 2.0, "lifetime_ps": 160, "percent_of_heat": 2.3}, {"branch": 1, "at": "q = (0, 1/15, 0)", "equivalent_wavevectors": 2, "frequency_cm-1": 11, "speed_km_per_s": 2.0, "lifetime_ps": 140, "percent_of_heat": 2.1}, {"branch": 3, "at": "q = (1/7, 0, 0)", "equivalent_wavevectors": 2, "frequency_cm-1": 15, "speed_km_per_s": 2.8, "lifetime_ps": 67, "percent_of_heat": 2.1}, {"branch": 1, "at": "q = (0, 0, 1/7)", "equivalent_wavevectors": 2, "frequency_cm-1": 8, "speed_km_per_s": 1.9, "lifetime_ps": 170, "percent_of_heat": 2.0}, {"branch": 2, "at": "q = (1/7, 1/15, 0)", "equivalent_wavevectors": 4, "frequency_cm-1": 16, "speed_km_per_s": 2.2, "lifetime_ps": 54, "percent_of_heat": 1.6}, {"branch": 3, "at": "q = (1/7, 0, −1/7)", "equivalent_wavevectors": 2, "frequency_cm-1": 20, "speed_km_per_s": 2.9, "lifetime_ps": 52, "percent_of_heat": 1.6}], "heat_capacity_weighted_anharmonic_linewidth_percent_of_frequency": 2.5, "cubic_forces_at_classical_thermal_displacements_percent_of_harmonic": 21, "four_phonon_percent_of_heat_carrying_phonons_scattering": 8, "tunnelling_percent_of_conductivity": 7}, "structure": {"cell": {"a": 8.622, "b": 4.24, "c": 9.61, "beta": 105.93}, "sites": [["Ba", "2e", 0.1991, 0.25, 0.2606], ["Cu", "2e", 0.0665, 0.25, 0.5759], ["Cr", "2e", 0.6689, 0.25, 0.1496], ["Te", "2e", 0.1242, 0.25, 0.8657], ["Te", "2e", 0.5417, 0.25, 0.8551], ["Te", "2e", 0.7553, 0.25, 0.449]], "relaxed_in": "r²SCAN+rVV10", "starting_structure": "a calculated one from the Alexandria database"}, "ground_state": {"method": "r²SCAN+rVV10", "program": "dft", "energy_above_hull_meV_per_atom": 42, "magnetic_order": "antiferromagnetic", "kind_of_order_is_decided_in_this_method": false}, "notes_on_the_results": {"notes": ["The direction of the lowest principal value lies 21° from a.", "The conductivity would be 9% higher without four-phonon scattering, and 1% lower in the relaxation-time approximation.", "Our own correction for the longest sound waves, which phono3py's mesh samples poorly, gives 11% of the conductivity.", "The grains' walls are taken to scatter every phonon. The conductivity in grains includes 0.12 W/(m K) of tunnelling, which was calculated again with the walls' scattering added to the modes' widths. The values by axis within one grain include tunnelling.", "Tunnelling isn't calculated again for the mean values without four-phonon scattering and with one isotope of each element, but is held at 0.12 W/(m K).", "By the fitted force constants, the lowest optical mode at Γ is 34 cm⁻¹, moving the atoms mostly along a, with 60% of its kinetic energy on Te (42% on Te3), 20% on Cu and 18% on Ba; and the lowest mode of the waves that double the cell, at q = (1/2, 0, 1/2), is 16 cm⁻¹, with 67% of its kinetic energy on Te (36% on Te3 and 22% on Te2) and 17% on Cu. Under 40 cm⁻¹ the fit can be off by tens of cm⁻¹, and can hide a weak instability. A mode can be low because its atoms are heavy, so these shares needn't show which atom is held most loosely.", "A separate calculation of its harmonic spectrum, by frozen waves, found no imaginary mode at its own wavevectors.", "The remaining notes are on the crystal's structure and ground state.", "The magnetic order is undecided, since the lowest states are too close to rank with confidence.", "Calculated moments can open a gap as narrow as this crystal's in one that is really a metal, as r²SCAN's do in TaSe₂, though a real gap may also be wider."]}, "run_times": {"this_property": ["Drawing of randomly displaced supercells: 2 s on 4 vCPUs (AMD EPYC).", "r²SCAN+rVV10 single point, 62 runs (spin-polarised): from 2.5 min (96 atoms, 2×2×2 k-mesh) to 24 min (120 atoms, 16 k-points) on 16 vCPUs, summing to 8.5 h.", "phono3py and FourPhonon, phonon Boltzmann transport with three-phonon scattering and randomly sampled four-phonon processes, after a fit of force constants to given forces (12 atoms, 735 three-phonon q-points): 4.0 min on 16 vCPUs (Intel Xeon).", "Together these used 137 vCPU-hours."]}}